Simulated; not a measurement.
{"formula": "BaYAuSe3", "space_group": "P2_1/m", "property": "effective masses", "method": {"name": "r²SCAN+rVV10 without spin–orbit coupling or phonons, as the bare bands' conductivity masses, averaged over each edge's carriers at 300 K", "program": "The DFT code and BoltzTraP2 26.3.1", "known_error": "In our tests against HSE06 with spin–orbit coupling, r²SCAN's mean masses were 8% off for the electrons of 12 semiconductors and 13% off for the holes of nine, which were mostly too light."}, "notes": ["A carrier's mass is the harmonic mean over directions.", "The distance to the next band is the least at one k-point, among the states within 0.1 eV of the edge.", "Spin–orbit coupling on its heavy atoms can change the masses markedly.", "Coordinates of k are in the reciprocal axes of the conventional cell."], "caution": "Some of these results are doubtful; see the notes after them.", "structure": {"cell": {"a": 8.549, "b": 4.199, "c": 9.481, "beta": 105.96}, "sites": [["Ba", "2e", 0.2069, 0.25, 0.2513], ["Y", "2e", 0.6803, 0.25, 0.1616], ["Au", "2e", 0.098, 0.25, 0.5895], ["Se", "2e", 0.0987, 0.25, 0.8684], ["Se", "2e", 0.5534, 0.25, 0.8479], ["Se", "2e", 0.7366, 0.25, 0.471]], "relaxed_in": "r²SCAN+rVV10", "starting_structure": "a calculated one from the Alexandria database"}, "values": {"electron_mass_mₑ": 0.45, "electron_masses_by_direction_mₑ": {"along b": 0.31, "along a": 0.33, "normal to the ab plane": 2.4}, "electron_density_of_states_mass_mₑ": 0.61, "effective_density_of_conduction_states_at_300_K_per_cm3": 1.2e+19, "conduction_bottom_at": "Γ", "distance_to_the_next_conduction_band_eV": 0.31, "hole_mass_mₑ": 0.75, "hole_masses_by_direction_mₑ": {"along b": 0.3, "at 2° from the normal to the bc plane": 1.9, "at 2° from c": 6.5}, "hole_density_of_states_mass_mₑ": 1.2, "effective_density_of_valence_states_at_300_K_per_cm3": 3.5e+19, "valence_top_at": "Γ", "distance_to_the_next_valence_band_eV": 0.5}, "ground_state": {"method": "r²SCAN+rVV10", "program": "dft", "energy_above_hull_meV_per_atom": 32, "magnetic_order": "none"}, "notes_on_the_results": {"notes": ["HSE06 puts the conduction bottom at zone-boundary point k = (0, 0, 0.5), so the electrons' masses may differ from these.", "The remaining notes are on the crystal's structure and ground state.", "Another structure of this formula, one built by analogy with a form of BaGdAuSe₃, in space group Cmcm, lies 16 meV per atom below the crystal.", "At its size, the gap in r²SCAN+rVV10 is typically 20 to 40% too narrow, by our tests, and can be under half the real one."]}, "run_times": {"this_property": ["r²SCAN+rVV10 single point with band energies, 6 runs (12 atoms, 72 k-points): from 12 s (bands at 50 k-points) to 29 s (bands at 320 k-points) on 16 vCPUs (AMD EPYC), summing to 2.1 min.", "BoltzTraP2, band interpolation and Boltzmann transport (12 atoms, 3 bands, 657 irreducible k-points): 22 s on 4 vCPUs (AMD EPYC).", "Together these used 35 vCPU-minutes."]}}